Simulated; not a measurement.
{"formula": "NaFe3Br9", "space_group": "Cc", "property": "relaxed structure and formation energy", "method": {"name": "r²SCAN+U+rVV10 (U = 2.5 eV on Fe)", "program": "dft", "known_error": "On oxides and halides with a U in our tests, it missed measured formation enthalpies by 0.03 eV per atom and volumes by 2% on average. Its competing phases and elements may have used any of our builds. Put on one zero, their energies agreed within 0.13 meV per atom in nine of ten, but about one magnetic run in fifty ended in another state."}, "notes": ["A learned potential took the relaxation's first steps, and DFT finished it. No distortion of lower symmetry was looked for, except any that an order of spins or orbitals brings, so the crystal may be unstable against one.", "The hull is built from a list of measured and predicted phases of these elements, in the same method. Most of those were relaxed by a learned potential and then loosely by DFT, which in a few left the potential's cell as it was.", "The energies of the metals with a U, and of O₂, F₂ and Cl₂, each have a shift that is fitted to measured formation enthalpies.", "A label such as Fe1 counts that element's sites, in the structure's order.", "The formation energy is relative to bcc Na, Fe's fitted energy and solid Br₂.", "Our list of phases has no other structure of this formula, so none was compared.", "In our tests on five chlorides and bromides, the gap in r²SCAN with a U was up to 1.5 eV too narrow.", "r²SCAN+U+rVV10 can choose the wrong magnetic order, or give one to a crystal that really has none."], "caution": "Some of these results are doubtful; see the notes after them.", "structure": {"cell": {"a": 18.211, "b": 9.562, "c": 13.49, "beta": 133.69}, "sites": [["Na", "4a", 0, 0.1832, 0], ["Fe", "4a", 0.0965, 0.4301, 0.7803], ["Fe", "4a", 0.2129, 0.1125, 0.7371], ["Fe", "4a", 0.3225, 0.4033, 0.6511], ["Br", "4a", -0.011, 0.2907, 0.7736], ["Br", "4a", 0.0215, 0.5097, 0.5652], ["Br", "4a", 0.0473, 0.1273, 0.5246], ["Br", "4a", 0.1433, 0.3704, 0.4162], ["Br", "4a", 0.2522, 0.2961, 0.8948], ["Br", "4a", 0.2368, 0.1026, 0.3321], ["Br", "4a", 0.3003, 0.4116, 0.2461], ["Br", "4a", 0.3301, 0.1451, 0.7142], ["Br", "4a", 0.4546, 0.4039, 0.6556]], "relaxed_in": "r²SCAN+U+rVV10 (U = 2.5 eV on Fe)", "before_relaxation": {"source": "a calculated one from the Alexandria database", "space_group": "Cc", "cell": {"a": 19.36, "b": 9.579, "c": 13.96, "beta": 131.36}, "sites": [["Na", "4a", 0, 0.2193, 0], ["Fe", "4a", 0.1333, 0.4231, 0.8189], ["Fe", "4a", 0.2548, 0.0946, 0.7795], ["Fe", "4a", 0.3398, 0.3933, 0.6576], ["Br", "4a", 0.022, 0.3133, 0.8111], ["Br", "4a", 0.0792, 0.4975, 0.6204], ["Br", "4a", 0.1084, 0.065, 0.5812], ["Br", "4a", 0.1845, 0.3628, 0.4493], ["Br", "4a", 0.2673, 0.2716, 0.9207], ["Br", "4a", 0.3162, 0.1056, 0.4037], ["Br", "4a", 0.3346, 0.4301, 0.2674], ["Br", "4a", 0.3665, 0.1646, 0.7589], ["Br", "4a", 0.4589, 0.4155, 0.656]]}}, "values": {"formation_energy_eV_per_atom": -0.778, "energy_above_hull_meV_per_atom": 97, "band_gap_eV": 1.37, "gap_is_direct": true, "least_direct_gap_eV": 1.37, "density_g_per_cm3": 3.56, "volume_Å3_per_atom": 32.67, "magnetic_order": "antiferromagnetic", "kind_of_order_is_decided_in_this_method": true, "net_moment_μB_per_formula_unit": 0.0, "dimensions_of_bonding": 3, "is_polar": true, "nearest_neighbours_Å": {"Fe–Br": 2.3, "Na–Br": 2.86}, "neighbours": {"Na": "6 Br (5 at 2.86 to 3.09 and 1 at 3.55 Å) [1 more Br at 4.16 Å]", "Fe1 and Fe2": "4 Br at 2.30 to 2.45 Å [FeBr₄ tetrahedron, angles 106 to 113°]", "Fe3": "4 Br at 2.36 to 2.58 Å [FeBr₄, with angles of 91 to 122°]", "Br1, Br2, Br3, Br7 and Br9": "1 Fe at 2.32 to 2.38 Å and 1 Na at 2.86 to 3.09 Å", "Br4, Br5 and Br8": "2 Fe at 2.36 to 2.58 Å (108 to 109° apart)", "Br6": "1 Fe at 2.30 Å and 1 Na at 3.55 Å"}, "shortest_distances_of_other_pairs_Å": {"Fe–Fe": 3.97}, "lowest_mixture_of_other_formulas": [{"formula": "FeBr3", "space_group": "R-3", "share_of_atoms": 0.615, "formation_energy_eV_per_atom": -0.658, "structure_is_from": "the Materials Project"}, {"formula": "FeBr2", "space_group": "P-3m1", "share_of_atoms": 0.231, "formation_energy_eV_per_atom": -0.838, "structure_is_from": "the Materials Project"}, {"formula": "NaBr", "space_group": "Fm-3m", "share_of_atoms": 0.154, "formation_energy_eV_per_atom": -1.8, "structure_is_from": "the Materials Project"}], "energy_above_that_mixture_meV_per_atom": 97}, "notes_on_the_results": {"notes": ["The crystal's relaxation moved far from the starting structure.", "Through its 6 Br, Na shares an edge with 1 Fe, and corners with 4 Fe. Through their 4 Br, Fe1 and Fe3 each share corners with 2 Na and 2 Fe (Fe–Br–Fe 108 to 109°). Through its 4 Br, Fe2 shares an edge with 1 Na, and corners with 2 Fe (Fe–Br–Fe 108 to 109°).", "Occupations of the d shells' natural orbitals, out of 1 for each spin, with U = 2.5 eV on Fe: Fe1, majority 1.00 × 5 and minority 0.29, 0.27, 0.23, 0.14, 0.11; Fe2, majority 1.00 × 5 and minority 0.30, 0.28, 0.24, 0.14, 0.12; Fe3, majority 1.00 × 3, 0.99 × 2 and minority 0.99, 0.13, 0.12, 0.06, 0.05.", "The electrons with a U may settle in several states, and this is the lowest that a search found in this cell.", "The band gap is direct, at the zone-boundary point k = (0.5, 0.5, −0.5). The valence bands are as high at the zone-boundary point k = (0, 0, 0.5), to within 0.01 eV. Here k is in the reciprocal axes of the conventional cell."]}, "run_times": {"relaxation_and_ground_state": ["The learned potential PET-OMat, first guess at the structure, which DFT may not use (26 atoms): 10 s on 4 vCPUs (AMD EPYC).", "r²SCAN+U+rVV10 single point, 42 runs: from 8 s (26 atoms, 8 k-points, spin-polarised, light settings) to 1.8 min (26 atoms, 16 k-points, spin-polarised) on 16 vCPUs, summing to 22 min.", "r²SCAN+U+rVV10 search for the lowest filling of the orbitals (26 atoms, 4 k-points, spin-polarised, light settings): 4.8 min on 4 vCPUs (AMD EPYC).", "r²SCAN+U+rVV10 search for the lowest filling of the orbitals (26 atoms, 9 k-points, spin-polarised, light settings): 54 s on 16 vCPUs (AMD EPYC).", "r²SCAN+U+rVV10 relaxation, 3 runs (26 atoms, spin-polarised): from 61 s (3×3×3 k-mesh, 2 steps) to 3.8 min (24 k-points, 13 steps) on 16 vCPUs (Intel Xeon), summing to 6.8 min.", "r²SCAN+U+rVV10 single point with band energies, 2 runs (26 atoms, 45 k-points, spin-polarised): 85 s (bands at 84 k-points) and 91 s (bands at 87 k-points) on 16 vCPUs (AMD EPYC).", "Together these used 9.0 vCPU-hours."]}}